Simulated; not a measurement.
{"formula": "Ti6Ge5", "space_group": "Ibam", "property": "core-level shift in X-ray photoemission", "of": {"line": "Ge 3d", "reference": "germanium, in space group 227"}, "method": {"name": "r²SCAN without spin–orbit coupling, with a core electron lifted to the Fermi level on one atom in a supercell of 66 atoms, and the valence electrons relaxed (ΔSCF). Our own script subtracts the reference crystal's result", "program": "VASP 6.6.1, with our DFT code and pydefect 0.10.1 for a charged supercell's images", "known_error": "In our tests on 43 lines of metals it missed the measured shifts by 0.3 eV on average, and Pd's and Pt's in intermetallics were about 0.6 too high."}, "notes": ["The reference is counted from its valence band's top, so the shift is higher than it would be from its Fermi level, by up to its gap. The reference's hole is corrected for its periodic images, and that is subtracted with it.", "The sites of Ge are numbered as the structure lists them, and a value without a site is the mean over its atoms.", "A positive shift is a higher binding energy than the reference's. The initial-state part is from the level's depth in the ground state, and the screening part is positive where the hole is screened less well than in the reference. Satellites, vibrations and surfaces are left out.", "The level's depth is from the crystal's own cell, and the screening part from two runs of the supercell with the same settings, with the hole and without. There the hole's atom is a species of its own, and the others may have softer PAW files.", "The reference was calculated at its measured structure."], "values": {"binding_energy_from_the_fermi_level_eV": 28.4, "binding_energy_shift_eV": -0.96, "initial_state_part_eV": -0.68, "screening_part_eV": -0.28, "binding_energy_from_the_fermi_level_by_site_eV": {"Ge1": 28.63, "Ge2": 28.31, "Ge3": 28.38}, "binding_energy_shift_by_site_eV": {"Ge1": -0.73, "Ge2": -1.05, "Ge3": -0.98}, "initial_state_part_by_site_eV": {"Ge1": -0.45, "Ge2": -0.75, "Ge3": -0.73}, "screening_part_by_site_eV": {"Ge1": -0.27, "Ge2": -0.3, "Ge3": -0.26}, "counted_from": "the Fermi level", "reference_counted_from": "the valence band's top"}, "structure": {"cell": {"a": 7.933, "b": 16.88, "c": 5.21}, "sites": [["Ti", "8g", 0, 0.3086, 0.25], ["Ti", "8j", 0.1132, 0.142, 0], ["Ti", "8j", 0.242, 0.4372, 0], ["Ge", "4a", 0, 0, 0.25], ["Ge", "8j", 0.0974, 0.5678, 0], ["Ge", "8j", 0.2005, 0.7892, 0]], "relaxed_in": "r²SCAN", "starting_structure": "a measured one from the Crystallography Open Database"}, "ground_state": {"method": "r²SCAN", "program": "our DFT code", "energy_above_hull_meV_per_atom": 15, "magnetic_order": "none"}, "run_times": {"this_property": ["Our DFT code, r²SCAN DFPT permittivity and Born charges with their ground state (2 atoms, 9×9×9 k-mesh, further k-points of its own for the field's response): 6 s on 4 vCPUs (AMD EPYC).", "pydefect, image-charge correction: 3 s on 4 vCPUs (AMD EPYC).", "Its runs, timed or not, include those on its reference."]}}